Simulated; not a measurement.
{"formula": "Cs4Mg2PbSn", "space_group": "Amm2", "property": "effective masses", "method": {"name": "r²SCAN without spin–orbit coupling or phonons, as the bare bands' conductivity masses, averaged over each edge's carriers at 300 K", "program": "The DFT code and BoltzTraP2 26.3.1", "known_error": "In our tests against HSE06 with spin–orbit coupling, r²SCAN's mean masses were 8% off for the electrons of 12 semiconductors and 13% off for the holes of nine, which were mostly too light."}, "notes": ["A carrier's mass is the harmonic mean over directions.", "The distance to the next band is the least at one k-point, among the states within 0.1 eV of the edge.", "Spin–orbit coupling on its heavy atoms can change the masses markedly.", "Coordinates of k are in the reciprocal axes of the conventional cell.", "The remaining notes are on the crystal's structure and ground state.", "Without spin–orbit coupling, the gap in r²SCAN of a compound of Pb, Bi or Po can be far wider than the real one, as it is in PbTe and Bi₂Te₃."], "caution": "Some of these results are doubtful; see the notes after them.", "values": {"electron_mass_mₑ": 0.31, "electron_masses_by_direction_mₑ": {"along a": 0.27, "along b": 0.32, "along c": 0.36}, "electron_density_of_states_mass_mₑ": 0.29, "effective_density_of_conduction_states_at_300_K_per_cm3": 3.9e+18, "conduction_bottom_at": "Γ", "distance_to_the_next_conduction_band_eV": 0.01, "hole_mass_mₑ": 2.3, "hole_masses_by_direction_mₑ": {"along b": 1.6, "along a": 2.8, "along c": 3.2}, "hole_density_of_states_mass_mₑ": 3.1, "effective_density_of_valence_states_at_300_K_per_cm3": 1.4e+20, "valence_top_at": "Γ", "distance_to_the_next_valence_band_eV": 0.11}, "structure": {"cell": {"a": 6.953, "b": 12.219, "c": 9.142}, "sites": [["Cs", "4d", 0, 0.1669, 0], ["Cs", "4e", 0.5, 0.1688, 0.2738], ["Mg", "4c", 0.2513, 0, 0.6402], ["Pb", "2a", 0, 0, 0.3969], ["Sn", "2b", 0.5, 0, 0.8794]], "relaxed_in": "r²SCAN", "starting_structure": "a calculated one from the Open Quantum Materials Database"}, "ground_state": {"method": "r²SCAN", "program": "dft", "energy_above_hull_meV_per_atom": 0, "magnetic_order": "none"}, "notes_on_the_results": {"notes": ["With spin–orbit coupling the valence top is at a point near k = (0.38, 0.08, 0.42), so the holes' masses may differ from these."]}, "run_times": {"this_property": ["r²SCAN single point with band energies (8 atoms, 72 k-points, bands at 32 k-points): 36 s on 4 vCPUs (Intel Xeon).", "r²SCAN single point with band energies, 5 runs (8 atoms, 72 k-points): from 18 s (bands at 63 k-points) to 47 s (bands at 320 k-points) on 16 vCPUs (Intel Xeon), summing to 2.6 min.", "BoltzTraP2, band interpolation and Boltzmann transport (8 atoms, 6 bands, 516 irreducible k-points): 11 s on 4 vCPUs (Intel Xeon).", "Together these used 45 vCPU-minutes."]}}